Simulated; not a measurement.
{"formula": "ScCuAuIn", "space_group": "F-43m", "property": "Bader charges", "method": {"name": "r²SCAN, with Bader's analysis of the density", "program": "our DFT code", "known_error": "In our tests on over 100 crystals, our DFT code's and VASP's mean charges of an element differed by 0.01 e in the median, and by about 0.3 e at most, in perchlorates, where our DFT code's match a calculation with all the electrons."}, "notes": ["A Bader charge is not an oxidation state: in a salt it's usually smaller, and in an alloy it also counts how the atoms share the space.", "Our own script averages the atoms' charges, and gives any maximum of the density on a bond between two like atoms of a non-metal or metalloid to those atoms.", "Electrons between the atoms, as in an electride, count as an atom's unless the density has a maximum there.", "The values leave out spin–orbit coupling."], "values": {"mean_charges_e": {"Sc": 1.58, "Cu": -0.46, "Au": -1.36, "In": 0.25}, "mean_basin_volumes_Å3": {"Sc": 11.0, "Cu": 16.7, "Au": 24.4, "In": 18.7}}, "structure": {"cell": {"a": 6.568}, "sites": [["Sc", "4a", 0, 0, 0], ["Cu", "4c", 0.25, 0.25, 0.25], ["Au", "4d", 0.75, 0.75, 0.75], ["In", "4b", 0.5, 0.5, 0.5]], "relaxed_in": "r²SCAN", "starting_structure": "a calculated one from the Open Quantum Materials Database"}, "ground_state": {"method": "r²SCAN", "program": "our DFT code", "energy_above_hull_meV_per_atom": 58, "magnetic_order": "none"}, "run_times": {"this_property": ["Our DFT code, r²SCAN single point with Bader charges (4 atoms, 14×14×14 k-mesh): 16 s on 4 vCPUs (AMD EPYC)."]}}